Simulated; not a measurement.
{"material": "amorphous Sb₉Te₅₄Se₃₇", "family": "infrared chalcogenide glasses", "design": {"base": "Te", "second": "Se", "second_percent": 37, "third": "Sb", "third_percent": 9, "fourth": null, "fourth_percent": 0}, "nominal_atomic_percent": {"Sb": 9.0, "Se": 37.0, "Te": 54.0}, "method": "A learned potential (a NEP) made 4 melts of about 99 atoms at 1400 K. The DFT code then cooled them on r²SCAN+rVV10's own forces, from 1200 to 300 K at 14 K/ps under 0.3 GPa, at Γ, with large-core PAW datasets, a cutoff of 300 eV, a smearing of 0.15 eV, steps of 10 fs and a loose convergence of the electrons. It then relaxed the atoms and the volume at 0 K, with its usual datasets. The load was chosen to bring six trial glasses near their measured densities when a learned potential cooled them. So fast a quench leaves more disorder than a real glass has, and the composition may really crystallise or unmix. The DFT code calculated the cells in r²SCAN+rVV10 at Γ, without spin. A cell counts as relaxed if no force is over 0.15 eV/Å. A learned potential proposes how the ions follow a strain or a field, and directions in which it slides are pinned. That can leave one cell's modulus a fifth too high. The moduli are Voigt's averages, an upper bound. Neighbours are counted within 0.4 Å of the sum of their covalent radii but not across four-membered rings, and their means are over the atoms. The mean bond length averages each kind of bond's median. The formation energy is from the elements' crystals, in the same build and at the same cutoff but on their own k-meshes, with no correction. The electrons' responses are plain r²SCAN's. ε∞ and the Born charges are by perturbation theory, on a shifted 2×2×2 mesh. The spectrum is the DFT code's, of independent electrons on a 2×2×2 mesh, with the empty bands raised by HSE06's shift. Tauc's line is fitted where α is 100,000 to 400,000 per cm. The index is at 1550 nm, from that spectrum alone. The index leaves out the defects' absorption, below the Tauc gap or under 0.25 eV in r²SCAN. From that cut up to the foot of the range of Tauc's fit, or to 0.2 eV above the cut if that is higher, ε₂ is capped by a curve of Tauc's form, (1 − cut/E)², which is scaled to meet the spectrum there, so that ε₂ falls to zero with no step. That shape is a choice. The index's standard error holds the cut and the cap still. A nearly gapless cell's index can be a fifth from the others'. The gap between a cell's HSE06 levels is left out where its gap at Γ in r²SCAN+rVV10 is under 0.25 eV, as such a cell may have a lower state with spin. In plain r²SCAN the mean gap of the cells whose HSE06 gaps are given is 0.50 eV at Γ, but 0.31 eV on the spectrum's mesh, so a gap at Γ can overstate a cell's band gap.", "check_against_measurements": "None of these values has been checked against measurements.", "density_g_per_cm3": {"mean": 5.365, "standard_error": 0.017, "cells": 4}, "youngs_modulus_gpa": null, "refractive_index": {"mean": 4.083, "standard_error": 0.054, "cells": 4}, "static_dielectric_constant": {"mean": 28.227, "standard_error": 0.147, "cells": 2}, "tauc_gap_ev": {"mean": 0.753, "standard_error": 0.034, "cells": 4}, "mean_coordination": {"mean": 2.218, "standard_error": 0.009, "cells": 4}, "mean_bond_length_angstrom": {"mean": 2.68, "standard_error": 0.002, "cells": 4}, "formation_energy_ev_per_atom": {"mean": 0.043, "standard_error": 0.004, "cells": 4}, "reuss_lower_bound_on_youngs_modulus_gpa": null, "neighbours": {"Sb": {"Se": {"number": 2.5, "median_distance_angstrom": 2.64}, "Te": {"number": 0.694, "median_distance_angstrom": 2.922}}, "Se": {"Sb": {"number": 0.616, "median_distance_angstrom": 2.64}, "Se": {"number": 0.274, "median_distance_angstrom": 2.368}, "Te": {"number": 1.11, "median_distance_angstrom": 2.592}}, "Te": {"Sb": {"number": 0.117, "median_distance_angstrom": 2.922}, "Se": {"number": 0.761, "median_distance_angstrom": 2.592}, "Te": {"number": 1.324, "median_distance_angstrom": 2.806}}}, "spectrum": {"note": "Near and below the gap it includes the defect states that so fast a quench leaves. There one cell's transition can dominate, and so coarse a mesh can exaggerate it.", "photon_energy_ev": [0.3, 0.8, 1.3, 1.8, 2.3, 2.8, 3.3, 3.8], "epsilon_2": [0.0, 4.15, 6.731, 12.583, 15.462, 16.007, 14.667, 11.687]}, "each_cells_hse06_gap_between_levels_at_gamma_ev": [0.685, 0.983, 0.432, null], "hse06_shift_of_the_spectrum_ev": 0.316, "each_cells_refractive_index": [4.178, 3.951, 4.164, 4.035], "notes_on_the_results": {"why_null": "Values of youngs_modulus_gpa and reuss_lower_bound_on_youngs_modulus_gpa that aren't known to be sound are left out.", "remarks": ["Cell 3 gave no response to a field. Its gap in r²SCAN is under 0.25 eV, at Γ or on a 2×2×2 mesh, which is too narrow for a response to a field.", "Cell 4 gave no response to a field. Its gap in r²SCAN is under 0.25 eV, at Γ or on a 2×2×2 mesh, which is too narrow for a response to a field.", "HSE06's highest filled and lowest empty levels at Γ may be a defect's.", "HSE06's shift is how much further apart it puts the six levels on each side of the gap, on average, than r²SCAN does.", "Tauc's line is fitted to the cells' mean r²SCAN spectrum of independent electrons, raised by HSE06's shift, where α is 100,000 to 400,000 cm⁻¹.", "The cells that have a spectrum have a mean density of 5.365 g/cm³.", "These cells' mean spectrum absorbs at the index's wavelength (α is about 40,000 cm⁻¹, before any cap), so that figure is the real part.", "The index depends on the place and the shape of its cut. With a linear ramp from 0.2 eV below the cut to 0.2 eV above it, in place of the cap, it would be 4.174."]}, "run_times": ["melt and quench on a learned NEP in LAMMPS, and an anneal on PET-MAD-S 1.6, of which only 4 hot melts are used here, 6 runs (96 to 102 atoms): 978 to 1,250 s each on 4 vCPUs (AMD EPYC, Intel Xeon).", "r²SCAN+rVV10 dynamics in the DFT code, for one of a quench's four stages, 16 runs (96 to 102 atoms): 193 to 293 s each on one H100.", "r²SCAN+rVV10 relaxation, 4 runs (96 to 102 atoms): 129 to 900 s each on 8 vCPUs (AMD EPYC, Intel Xeon).", "r²SCAN optical spectrum and HSE06 levels in the DFT code, 4 runs (96 to 102 atoms): 143 to 382 s each on 16 vCPUs (AMD EPYC, Intel Xeon).", "r²SCAN+rVV10 elastic constants in the DFT code, with the ions' moves proposed by the learned potential PET-MAD-S 1.6, 4 runs (96 to 102 atoms): 275 to 472 s each on 16 vCPUs (AMD EPYC, Intel Xeon).", "r²SCAN response to a field in the DFT code, 2 runs (96 to 102 atoms): 33 to 35 s each on one H100.", "r²SCAN+rVV10 force constants in the DFT code, along moves proposed by the learned potential PET-MAD-S 1.6, 2 runs (96 to 102 atoms): 151 to 326 s each on 16 vCPUs (Intel Xeon)."]}